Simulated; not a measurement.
{"material": "amorphous Y₀.₆Zr₀.₄O₁.₇ on GaN", "family": "amorphous insulators on GaN and silicon carbide", "design": {"channel": "GaN", "host": "Y", "guest": "Zr", "share": 0.4, "nitrogen": 0}, "what": "one cell of amorphous Y₀.₆Zr₀.₄O₁.₇", "formula": "Y22Zr15O63", "method": "Quenched from the melt with the learned potential PET-MAD, which also gave the vibrations, and relaxed with its cell in r²SCAN (our DFT code). The gap with vibrations is from one snapshot, so its difference from the gap at rest is noisy. A gap is at Γ. It passes over one filled level for every 20 anions, and up to as many empty ones that are spread over fewer than ten atoms. The optical permittivity is from r²SCAN in VASP.", "check_against_measurements": {"summary": "Barriers for holes were compared with 18 photoemission values from three groups, mostly of simple oxides on GaN. A change of insulator within one group's values was 0.63 eV off, against 1.03 eV for predicting no change, but among the metal oxides alone it was hardly better than predicting no change. Barriers for electrons failed the same check (1.6 eV off, no better than no change), and oxynitrides, the interface's own dipole and the other properties are unchecked.", "properties": {"barrier for holes": {"bar": "missed, with an error in a change of 0.63 eV, where 0.5 was allowed and predicting no change gives 1.03", "least_change_taken_as_resolved": "0.65 eV"}}, "failed": {"barrier for electrons": "an error in a change of 1.63 eV, against a bar of 0.50 and 1.60 for predicting no change"}}, "known_limit": "Against 12 measured cases on GaN and SiC, ten of this method's conduction edges were within about 0.8 eV, as often high as low. MgO's was about 3 eV too low, and that of an oxide of Al and Ti 1.5 eV too high. So a change in the barrier for electrons between insulators was no better than predicting none.", "caveats": ["By our own rule, a cell is partly crystallised if its cations' strongest Bragg peak is over half a perfect crystal's. Glassy ones have 0.15 to 0.4 of it, and some lie between.", "The hybrid's gaps of these glasses can miss those of real films by about 2 eV either way. Silica's is 9.9 eV against a measured 8.9 (Afanas'ev and Stesmans, 2000), and MgO's barriers on GaN are 2.3 eV for holes and 0.1 for electrons, against a measured 1.2 and 2.8 (Supardan and colleagues, 2019)."], "quench_ps": 14.1, "partly_crystallised": false, "density_g_cm3": 5.152, "optical_permittivity_zz": 3.979, "gap_ev": {"r2scan": 4.262, "hse06": 5.307, "dielectric_dependent_pbe0": 6.085, "dielectric_dependent_pbe0_with_vibrations": 5.913}, "cations": {"Y": {"anions_around": 6.727, "median_bond_angstrom": 2.327}, "Zr": {"anions_around": 6.133, "median_bond_angstrom": 2.112}}, "largest_force_left_ev_angstrom": 0.067, "structure_from_learned_potential": {"lattice_angstrom": [[11.2, 0.0, 0.0], [0.0, 11.2, 0.0], [0.0, 0.0, 11.2]], "sites_fractional": [["O", 0.6252, 0.9444, 0.9616], ["Y", 0.5592, 0.5535, 0.117], ["Y", 0.6632, 0.6941, 0.3792], ["O", 0.0781, 0.0716, 0.6031], ["Y", 0.3595, 0.717, 0.6117], ["O", 0.9429, 0.6599, 0.7335], ["O", 0.5248, 0.6147, 0.5304], ["Y", 0.5374, 0.2379, 0.2538], ["O", 0.1829, 0.3834, 0.8399], ["Zr", 0.7462, 0.2796, 0.4659], ["Y", 0.7783, 0.9959, 0.3229], ["O", 0.9535, 0.9353, 0.8571], ["O", 0.9424, 0.4492, 0.0019], ["O", 0.4546, 0.9081, 0.329], ["O", 0.1523, 0.8918, 0.955], ["Y", 0.5404, 0.903, 0.1503], ["O", 0.9548, 0.9915, 0.3943], ["O", 0.6636, 0.194, 0.8889], ["Y", 0.0143, 0.1725, 0.4297], ["O", 0.641, 0.077, 0.1849], ["O", 0.2978, 0.6323, 0.4243], ["Y", 0.8347, 0.7289, 0.1283], ["O", 0.9825, 0.6166, 0.1996], ["O", 0.9088, 0.8891, 0.6279], ["O", 0.7041, 0.652, 0.001], ["O", 0.0595, 0.4078, 0.5965], ["O", 0.4954, 0.6467, 0.2827], ["O", 0.4219, 0.1377, 0.4082], ["O", 0.3376, 0.9328, 0.13], ["Zr", 0.0215, 0.0005, 0.0257], ["Zr", 0.0892, 0.5793, 0.061], ["Zr", 0.3164, 0.5114, 0.8162], ["O", 0.421, 0.422, 0.2335], ["O", 0.0866, 0.4136, 0.3482], ["O", 0.7023, 0.828, 0.2409], ["O", 0.661, 0.1272, 0.419], ["Zr", 0.9343, 0.0504, 0.7172], ["O", 0.4511, 0.4115, 0.7325], ["Y", 0.3017, 0.0821, 0.9939], ["O", 0.9603, 0.6983, 0.9729], ["O", 0.1618, 0.833, 0.6858], ["O", 0.2274, 0.679, 0.1258], ["O", 0.1329, 0.128, 0.0882], ["Zr", 0.9182, 0.5466, 0.5827], ["Y", 0.308, 0.7783, 0.9718], ["O", 0.2573, 0.5518, 0.6494], ["Zr", 0.5573, 0.0478, 0.8121], ["Y", 0.4401, 0.2698, 0.5702], ["Y", 0.7471, 0.0827, 0.0284], ["O", 0.2006, 0.897, 0.3542], ["Zr", 0.0528, 0.7745, 0.8213], ["Zr", 0.1704, 0.5064, 0.4849], ["O", 0.7587, 0.0764, 0.7371], ["Y", 0.8999, 0.45, 0.2678], ["O", 0.6953, 0.6678, 0.7559], ["O", 0.0492, 0.6472, 0.4947], ["Zr", 0.129, 0.2737, 0.7108], ["Zr", 0.5336, 0.3354, 0.9284], ["O", 0.6764, 0.4182, 0.8513], ["O", 0.9197, 0.1462, 0.992], ["O", 0.3152, 0.3918, 0.4488], ["O", 0.4833, 0.7392, 0.0538], ["Zr", 0.4443, 0.5056, 0.3905], ["Y", 0.5803, 0.7614, 0.8799], ["O", 0.4099, 0.6804, 0.8021], ["O", 0.9571, 0.2377, 0.783], ["Y", 0.3162, 0.7601, 0.2755], ["O", 0.4319, 0.4841, 0.9641], ["Y", 0.2424, 0.327, 0.2469], ["Y", 0.0548, 0.2875, 0.9775], ["O", 0.7382, 0.5752, 0.2382], ["Y", 0.8325, 0.5596, 0.8783], ["Y", 0.622, 0.5046, 0.6691], ["Y", 0.2728, 0.0178, 0.6965], ["O", 0.1648, 0.1321, 0.8405], ["O", 0.2673, 0.2115, 0.6277], ["O", 0.1553, 0.4119, 0.0972], ["O", 0.8825, 0.9406, 0.1233], ["Y", 0.5261, 0.9863, 0.5009], ["O", 0.4792, 0.0992, 0.6601], ["O", 0.442, 0.1813, 0.9012], ["Zr", 0.774, 0.2713, 0.7552], ["O", 0.1784, 0.6425, 0.8911], ["O", 0.3636, 0.9009, 0.5672], ["O", 0.8668, 0.207, 0.5746], ["O", 0.6476, 0.3033, 0.6296], ["Y", 0.0668, 0.8636, 0.4977], ["O", 0.5702, 0.3697, 0.4208], ["O", 0.8584, 0.247, 0.3178], ["O", 0.3684, 0.1722, 0.173], ["O", 0.8293, 0.4471, 0.7032], ["Zr", 0.3074, 0.0419, 0.2998], ["O", 0.6907, 0.8723, 0.4788], ["O", 0.7793, 0.6591, 0.5366], ["Zr", 0.7511, 0.8072, 0.6385], ["O", 0.3935, 0.9511, 0.8581], ["O", 0.1819, 0.1632, 0.3395], ["O", 0.6034, 0.8865, 0.7153], ["O", 0.8321, 0.448, 0.4504], ["O", 0.6013, 0.345, 0.0932]]}, "structure_after_r2scan": {"lattice_angstrom": [[11.232, -0.02, -0.048], [-0.02, 10.813, -0.059], [-0.048, -0.059, 11.496]], "sites_fractional": [["O", 0.6212, 0.9542, 0.9608], ["Y", 0.5628, 0.549, 0.1195], ["Y", 0.6749, 0.6878, 0.3832], ["O", 0.0787, 0.0786, 0.6109], ["Y", 0.3694, 0.7286, 0.6223], ["O", 0.9646, 0.6461, 0.7422], ["O", 0.5247, 0.6139, 0.5316], ["Y", 0.5328, 0.2365, 0.2566], ["O", 0.1742, 0.3905, 0.8406], ["Zr", 0.7411, 0.2828, 0.4649], ["Y", 0.792, 0.0043, 0.3179], ["O", 0.9589, 0.9438, 0.8524], ["O", 0.9459, 0.4513, 0.9908], ["O", 0.4506, 0.9106, 0.3246], ["O", 0.1529, 0.8934, 0.9604], ["Y", 0.547, 0.8992, 0.1562], ["O", 0.9584, 0.9983, 0.4121], ["O", 0.6643, 0.1904, 0.8532], ["Y", 0.0218, 0.1886, 0.4393], ["O", 0.6417, 0.0763, 0.1888], ["O", 0.3002, 0.6346, 0.4254], ["Y", 0.8386, 0.7261, 0.1329], ["O", 0.9868, 0.6117, 0.1969], ["O", 0.9183, 0.8709, 0.6266], ["O", 0.7065, 0.6497, 0.005], ["O", 0.0578, 0.4042, 0.5947], ["O", 0.5043, 0.6514, 0.2845], ["O", 0.4178, 0.1449, 0.4039], ["O", 0.3416, 0.9267, 0.1273], ["Zr", 0.0081, 0.9929, 0.0283], ["Zr", 0.0876, 0.5777, 0.0567], ["Zr", 0.3142, 0.5116, 0.8166], ["O", 0.4281, 0.4223, 0.2316], ["O", 0.0883, 0.4073, 0.3571], ["O", 0.708, 0.8258, 0.2486], ["O", 0.6572, 0.128, 0.4149], ["Zr", 0.9246, 0.039, 0.7042], ["O", 0.4551, 0.4076, 0.7399], ["Y", 0.2975, 0.0777, 0.9935], ["O", 0.9628, 0.7085, 0.9762], ["O", 0.1716, 0.8342, 0.6945], ["O", 0.2318, 0.669, 0.1248], ["O", 0.1268, 0.1221, 0.0815], ["Zr", 0.9227, 0.559, 0.5863], ["Y", 0.3104, 0.7762, 0.9782], ["O", 0.2659, 0.5521, 0.6492], ["Zr", 0.5508, 0.0368, 0.8038], ["Y", 0.4369, 0.2769, 0.5702], ["Y", 0.7174, 0.1355, 0.0295], ["O", 0.1955, 0.8941, 0.3414], ["Zr", 0.0611, 0.7793, 0.8232], ["Zr", 0.1756, 0.5051, 0.4914], ["O", 0.7443, 0.0169, 0.7159], ["Y", 0.9073, 0.446, 0.2749], ["O", 0.7072, 0.6849, 0.7639], ["O", 0.0545, 0.6512, 0.4963], ["Zr", 0.1232, 0.2722, 0.7155], ["Zr", 0.5312, 0.3372, 0.9094], ["O", 0.6801, 0.4253, 0.847], ["O", 0.9032, 0.1475, 0.0085], ["O", 0.3185, 0.3921, 0.4433], ["O", 0.4882, 0.7322, 0.0555], ["Zr", 0.4471, 0.5113, 0.3896], ["Y", 0.5819, 0.76, 0.8883], ["O", 0.414, 0.6767, 0.8083], ["O", 0.95, 0.2263, 0.7872], ["Y", 0.3146, 0.7559, 0.2738], ["O", 0.4291, 0.4774, 0.9653], ["Y", 0.242, 0.3296, 0.2465], ["Y", 0.0506, 0.281, 0.9754], ["O", 0.7419, 0.5651, 0.2384], ["Y", 0.8375, 0.5668, 0.8782], ["Y", 0.6281, 0.5192, 0.6721], ["Y", 0.2734, 0.0241, 0.6986], ["O", 0.1753, 0.1405, 0.8409], ["O", 0.2634, 0.225, 0.6277], ["O", 0.1457, 0.4043, 0.102], ["O", 0.8987, 0.928, 0.1469], ["Y", 0.5171, 0.9886, 0.4929], ["O", 0.4723, 0.1013, 0.6569], ["O", 0.4467, 0.1735, 0.9028], ["Zr", 0.7774, 0.2809, 0.7416], ["O", 0.1825, 0.642, 0.8941], ["O", 0.3416, 0.9086, 0.5509], ["O", 0.8542, 0.2009, 0.583], ["O", 0.6455, 0.314, 0.6213], ["Y", 0.0828, 0.8704, 0.5], ["O", 0.5761, 0.3743, 0.413], ["O", 0.86, 0.2389, 0.3259], ["O", 0.3623, 0.1725, 0.1723], ["O", 0.8287, 0.4538, 0.7009], ["Zr", 0.3034, 0.0407, 0.2941], ["O", 0.6838, 0.8743, 0.4797], ["O", 0.7745, 0.6604, 0.551], ["Zr", 0.7368, 0.829, 0.6415], ["O", 0.3868, 0.9451, 0.8544], ["O", 0.1768, 0.1627, 0.3363], ["O", 0.5624, 0.867, 0.7021], ["O", 0.8393, 0.4507, 0.4518], ["O", 0.6103, 0.3166, 0.075]]}, "run_times": ["r²SCAN and HSE06 on the channel's crystal in our DFT code (4 atoms): 11 s on 16 vCPUs (Intel Xeon).", "melt, quench and vibrations of the glass with PET-MAD, 6 runs (100 atoms): 1,414 to 1,990 s each on 4 vCPUs (AMD EPYC).", "r²SCAN relaxation of the glass in our DFT code, 6 runs (100 atoms): 198 to 527 s each on 16 vCPUs (AMD EPYC, Intel Xeon).", "levels of the glass in our DFT code, once with HSE06 and twice with dielectric-dependent PBE0, 6 runs (100 atoms): 188 to 588 s each on 16 vCPUs (AMD EPYC, Intel Xeon).", "melt and quench of the insulator on the channel with PET-MAD, 10 runs (285 atoms): 1,338 to 1,732 s each on 16 vCPUs (AMD EPYC, Intel Xeon).", "r²SCAN relaxation of the stack in our DFT code, 10 runs (375 atoms): 435 to 827 s each on 16 vCPUs (AMD EPYC, Intel Xeon)."]}